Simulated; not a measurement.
{"formula": "MgPtO3", "space_group": "Cmcm", "property": "spin–orbit splittings at the band edges", "method": {"name": "r²SCAN with spin–orbit coupling", "program": "dft", "known_error": "In our tests on 11 semiconductors with no atom heavier than tellurium, r²SCAN's split-off energies were typically 5% under the measured ones (in Carrier and Wei, arXiv:cond-mat/0403409), while its gaps are usually too narrow, and its spin splittings have had only one test against measurement (Sakano et al., arXiv:1205.3005)."}, "notes": ["The bands, and so the gap, were made self-consistent with spin–orbit coupling, with no atom moved.", "The crystal has an inversion, which with time reversal keeps every level twofold, so no band's spins are split.", "Coordinates of k are in the reciprocal axes of the conventional cell.", "The remaining notes are on the crystal's structure and ground state.", "In our tests on compounds of Rh, Ir, Pd, Pt or Au with oxygen or a halogen, the gap in r²SCAN was typically 30 to 50% narrower than HSE06's, which may itself be too wide."], "structure": {"cell": {"a": 3.026, "b": 9.502, "c": 7.05}, "sites": [["Mg", "4c", 0, 0.2593, 0.25], ["Pt", "4a", 0, 0, 0], ["O", "4c", 0, 0.901, 0.25], ["O", "8f", 0, 0.3626, 0.5524]], "relaxed_in": "r²SCAN", "starting_structure": "a guess, made by putting other elements into another crystal's structure, and relaxing or resizing it with learned potentials"}, "values": {"r²SCAN_gap_without_the_coupling_eV": 2.0, "r²SCAN_gap_with_the_coupling_eV": 1.98, "valence_top_at": "near k = (0, 0.5, 0)", "conduction_bottom_at": "near k = (0.28, 1, 0.01)", "valence_spin_splitting_meV": 0, "valence_spin_splitting_coefficient_α_eV_Å": 0, "conduction_spin_splitting_meV": 0, "conduction_spin_splitting_coefficient_α_eV_Å": 0}, "ground_state": {"method": "r²SCAN", "program": "dft", "energy_above_hull_meV_per_atom": 80, "magnetic_order": "none"}, "notes_on_the_results": {"notes": ["Without the coupling, neither edge is a threefold level that lies clear of the other bands, so no split-off energy is given.", "The remaining notes are on the crystal's structure and ground state.", "Another structure of this formula, one from OQMD in space group R3c, lies 59 meV per atom below the crystal."]}, "run_times": {"this_property": ["r²SCAN+SOC single point with band energies (10 atoms, 96 k-points, with a search for the band edges over many further k-points): 7 s on 16 vCPUs (AMD EPYC)."]}}